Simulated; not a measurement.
{"series": "Crystals in Pm-3m with 3 Pd and 1 X in the primitive cell (further candidates)", "what_changes": "the element X, and at times its site or the structure's type", "about": "These values are gathered from the members' own records, and the series may have further members that aren't given here. A pair of members is compared in the methods that have both. The methods disagree on it if two put it in opposite orders, each by more than any stated margin, and it's otherwise too close to tell if one is within that margin. Signs are counted likewise. A percentage is null where the mean size is within the margin. Agreement between methods doesn't show that they're right.", "quantities": [{"quantity": "the mean ρλ at 295 K, in 1e-16 Ω m²", "methods_and_checks": ["Plane-wave PAW DFT, on perfect crystals, each at its functional's own 0 K lattice."], "members": [{"member": "MgPd3 (space group Pm-3m)", "note": "In HSE06 the program warned of a possible lower state, with a gap or unpaired spins, though true metals can get that warning too. A search of the primitive cell found one 4 meV an atom lower, with moments of up to 0.16 µB. All other HSE06 values here are of the higher state. In HSE06 the lower one's mean ρλ is 9.69e-16 Ω m², or 1.05 times the higher one's. Hybrids tend to overstate metals' magnetism, and no finer mesh was tried, so the real crystal may have no such state.", "r²SCAN": 8.25, "PBEsol": 7.56, "RPBE": 8.49, "r²SCAN with spin–orbit coupling": 8.45, "LAK": 8.63, "TASK": 9.06, "HSE06": 9.25}, {"member": "ScPd3 (space group Pm-3m)", "r²SCAN": 12.0, "PBEsol": 11.2, "RPBE": 12.4, "r²SCAN with spin–orbit coupling": 12.1, "LAK": 13.6, "TASK": 13.3, "HSE06": 15.0}, {"member": "Pd3In (space group Pm-3m)", "note": "In HSE06 the program warned of a possible lower state, with a gap or unpaired spins, though true metals can get that warning too. A search of the primitive cell found none.", "r²SCAN": 9.95, "PBEsol": 9.52, "RPBE": 10.4, "r²SCAN with spin–orbit coupling": 10.2, "LAK": 10.4, "TASK": 10.3, "HSE06": 11.3}], "agreement": {"margin": 0.05, "all methods": {"on_each_member's_sign": {"agree": 3, "disagree": 0}, "on_each_pair's_order": {"agree": 3, "disagree": 0}}, "PBEsol against r²SCAN": {"on_each_member's_sign": {"agree": 3, "disagree": 0}, "on_each_pair's_order": {"agree": 3, "disagree": 0}, "mean_difference": -0.64, "mean_absolute_difference_as_percent_of_the_mean_size": 6.4, "mean_absolute_difference_in_changes_between_members_as_percent_of_their_mean_size": 9.9}, "RPBE against r²SCAN": {"on_each_member's_sign": {"agree": 3, "disagree": 0}, "on_each_pair's_order": {"agree": 3, "disagree": 0}, "mean_difference": 0.363, "mean_absolute_difference_as_percent_of_the_mean_size": 3.6, "mean_absolute_difference_in_changes_between_members_as_percent_of_their_mean_size": 5.6}, "r²SCAN with spin–orbit coupling against r²SCAN": {"on_each_member's_sign": {"agree": 3, "disagree": 0}, "on_each_pair's_order": {"agree": 3, "disagree": 0}, "mean_difference": 0.183, "mean_absolute_difference_as_percent_of_the_mean_size": 1.8, "mean_absolute_difference_in_changes_between_members_as_percent_of_their_mean_size": 4.0}, "LAK against r²SCAN": {"on_each_member's_sign": {"agree": 3, "disagree": 0}, "on_each_pair's_order": {"agree": 3, "disagree": 0}, "mean_difference": 0.81, "mean_absolute_difference_as_percent_of_the_mean_size": 8.0, "mean_absolute_difference_in_changes_between_members_as_percent_of_their_mean_size": 32.5}, "TASK against r²SCAN": {"on_each_member's_sign": {"agree": 3, "disagree": 0}, "on_each_pair's_order": {"agree": 3, "disagree": 0}, "mean_difference": 0.82, "mean_absolute_difference_as_percent_of_the_mean_size": 8.1, "mean_absolute_difference_in_changes_between_members_as_percent_of_their_mean_size": 25.3}, "HSE06 against r²SCAN": {"on_each_member's_sign": {"agree": 3, "disagree": 0}, "on_each_pair's_order": {"agree": 3, "disagree": 0}, "mean_difference": 1.78, "mean_absolute_difference_as_percent_of_the_mean_size": 17.7, "mean_absolute_difference_in_changes_between_members_as_percent_of_their_mean_size": 53.3}}}, {"quantity": "the bulk's mean phonon-limited resistivity at 295 K, in µΩ cm", "methods_and_checks": ["Plane-wave PAW DFT, on perfect crystals, each at its functional's own 0 K lattice. The linearised Boltzmann equation was solved with harmonic phonons and their couplings from density-functional perturbation theory. It leaves out thermal expansion, anharmonicity, defects, and scattering by other electrons or by spins. A mean resistivity is that of the mean conductivity. A mean free path is the Fermi surface's ρλ over the resistivity, unless it's weighted by the current. This method missed its lab check. At room temperature the main method differed from the measured phonon-limited resistivities of 10 compounds by a factor of 1.6 on average (7 too low). Studies of one compound can differ by 70%. It differed from 16 less certain values, most of which include defects' resistance, by a factor of 1.9 on average (15 too low)."], "members": [{"member": "MgPd3 (space group Pm-3m)", "r²SCAN": 8.29, "PBEsol": 9.0, "RPBE": 9.36, "r²SCAN with spin–orbit coupling": 8.96}, {"member": "ScPd3 (space group Pm-3m)", "r²SCAN": 11.1, "PBEsol": 11.4, "RPBE": 12.5, "r²SCAN with spin–orbit coupling": 11.9}, {"member": "Pd3In (space group Pm-3m)", "r²SCAN": 9.91, "PBEsol": 10.4, "RPBE": 12.2, "r²SCAN with spin–orbit coupling": 10.7}], "agreement": {"margin": 0.05, "all methods": {"on_each_member's_sign": {"agree": 3, "disagree": 0}, "on_each_pair's_order": {"agree": 3, "disagree": 0}}, "PBEsol against r²SCAN": {"on_each_member's_sign": {"agree": 3, "disagree": 0}, "on_each_pair's_order": {"agree": 3, "disagree": 0}, "mean_difference": 0.5, "mean_absolute_difference_as_percent_of_the_mean_size": 5.1, "mean_absolute_difference_in_changes_between_members_as_percent_of_their_mean_size": 14.6}, "RPBE against r²SCAN": {"on_each_member's_sign": {"agree": 3, "disagree": 0}, "on_each_pair's_order": {"agree": 3, "disagree": 0}, "mean_difference": 1.59, "mean_absolute_difference_as_percent_of_the_mean_size": 16.2, "mean_absolute_difference_in_changes_between_members_as_percent_of_their_mean_size": 43.4}, "r²SCAN with spin–orbit coupling against r²SCAN": {"on_each_member's_sign": {"agree": 3, "disagree": 0}, "on_each_pair's_order": {"agree": 3, "disagree": 0}, "mean_difference": 0.753, "mean_absolute_difference_as_percent_of_the_mean_size": 7.7, "mean_absolute_difference_in_changes_between_members_as_percent_of_their_mean_size": 4.6}}}, {"quantity": "the mean resistivity of a 10 nm square line with diffuse walls at 295 K, in µΩ cm", "methods_and_checks": ["Plane-wave PAW DFT, on perfect crystals, each at its functional's own 0 K lattice. Each film or square line is a flawless single crystal at 295 K, with the bulk's bands, and with walls that are assumed to scatter every electron diffusely. Grain boundaries, liners, surface states and confinement are left out, so the narrowest widths only show that model's limit. It's solved in the relaxation-time approximation, in which each state takes the transport time of the nearest patch of the Fermi surface in the bulk's full Boltzmann solution for scattering by phonons. A mean is over 192 evenly spread orientations, as for long grains in series. This model passed its lab check on elemental metals' films. With diffuse faces the main method differed from 16 measured rises in resistivity of thin single-crystal films, of 6 elemental metals and nearly all from one laboratory, by 39% on average (12 too low), where our limit for passing is 50%, and gave about half of the one magnet's. It differed from 12 less certain values by a factor of 1.5 on average. An earlier study of this model missed a stricter limit on more films. Lines are unchecked. No compound has a firm check."], "members": [{"member": "MgPd3 (space group Pm-3m)", "r²SCAN": 18.3, "PBEsol": 18.1, "RPBE": 19.6, "r²SCAN with spin–orbit coupling": 19.1}, {"member": "ScPd3 (space group Pm-3m)", "r²SCAN": 25.9, "PBEsol": 25.5, "RPBE": 27.7, "r²SCAN with spin–orbit coupling": 26.5}, {"member": "Pd3In (space group Pm-3m)", "r²SCAN": 20.9, "PBEsol": 20.8, "RPBE": 23.6, "r²SCAN with spin–orbit coupling": 21.8}], "agreement": {"margin": 0.2, "all methods": {"on_each_member's_sign": {"agree": 3, "disagree": 0}, "on_each_pair's_order": {"agree": 3, "disagree": 0}}, "PBEsol against r²SCAN": {"on_each_member's_sign": {"agree": 3, "disagree": 0}, "on_each_pair's_order": {"agree": 3, "disagree": 0}, "mean_difference": -0.233, "mean_absolute_difference_as_percent_of_the_mean_size": 1.1, "mean_absolute_difference_in_changes_between_members_as_percent_of_their_mean_size": 3.9}, "RPBE against r²SCAN": {"on_each_member's_sign": {"agree": 3, "disagree": 0}, "on_each_pair's_order": {"agree": 3, "disagree": 0}, "mean_difference": 1.93, "mean_absolute_difference_as_percent_of_the_mean_size": 8.9, "mean_absolute_difference_in_changes_between_members_as_percent_of_their_mean_size": 18.4}, "r²SCAN with spin–orbit coupling against r²SCAN": {"on_each_member's_sign": {"agree": 3, "disagree": 0}, "on_each_pair's_order": {"agree": 3, "disagree": 0}, "mean_difference": 0.767, "mean_absolute_difference_as_percent_of_the_mean_size": 3.5, "mean_absolute_difference_in_changes_between_members_as_percent_of_their_mean_size": 3.9}}}]}